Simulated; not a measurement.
{"formula": "LaFe2SnO6", "space_group": "P1", "property": "orbital make-up of the electronic states", "method": {"name": "r²SCAN+U (U = 2.5 eV on Fe), with Löwdin's projections of the states", "program": "our DFT code", "known_error": "In our tests on eleven compounds of Cr to Ni, VASP's U, which acts on other orbitals than our DFT code's, gave the d states 1 to 9 points more of the valence edge, in one made the lowest empty state another band's, and moved the d states' centre up by up to 0.4 eV and the anion's p down by up to 0.6 in the five where those were compared, while another choice of orbitals often changes a share by 10 to 60% of itself."}, "notes": ["Our DFT code projects the states on free atoms' orbitals, made orthogonal by Löwdin's method, and our own script averages over energy, so counts and shares are approximate.", "A shell's centre is the mean energy of the middle 80% of its filled states, over all its element's atoms, and its marks are the means around their 10% and 90% points. Its count includes its share of the bonds, so a formally empty shell has one too.", "What a shell has below the lowest energy that is counted, as in the 2s bands of N, O and F, is left out, so its count can be short.", "Energies are from the valence-band top, and states are counted down to −12 eV, or −17 for Sn 5s. A shell may have gaps between its marks, so its centre is a mean and needn't be a level. Weight in a distant band can pull a mark far out, and the centre too.", "The U lowers the filled states of the shell that it acts on and raises the empty ones, so these figures depend on its size.", "The shares of the highest filled and the lowest empty state are means over any states that are degenerate with them. Those within 0.3 eV can differ, since a flatter band nearby can outweigh that state.", "The rest of the states lies in shells that aren't named, such as most elements' outer s, or in no orbital, as between the atoms. Most metals' empty p shells aren't projected on, so their neighbours' counts and shares take in part of that weight.", "The d shell of La is wide enough to take in part of the neighbours' states, so its weight in the filled states can be too high.", "The f shell of La is empty in the free atom, so its count is mixed in from other states, and its weight in the filled states depends much on the projection.", "These states are calculated without spin–orbit coupling, which would split Sn 5p.", "The remaining notes are on the crystal's structure and ground state.", "In our tests on oxides, the gap in r²SCAN with a U missed measured ones by 0.5 eV on average, and was about as often too wide as too narrow.", "r²SCAN+U can choose the wrong magnetic order, or give one to a crystal that really has none."], "caution": "The crystal's structure or ground state is in some doubt; see the notes after the results.", "structure": {"cell": {"a": 5.412, "b": 5.415, "c": 5.744, "alpha": 116.78, "beta": 91.15, "gamma": 119.84}, "sites": [["La", "1a", 0, 0, 0], ["Fe", "1a", 0.2243, 0.4511, 0.6675], ["Fe", "1a", 0.7428, 0.4782, 0.1989], ["Sn", "1a", 0.5261, 0.0558, 0.572], ["O", "1a", 0.1273, 0.5861, 0.397], ["O", "1a", 0.3912, 0.3307, 0.8762], ["O", "1a", 0.4425, 0.2806, 0.4021], ["O", "1a", 0.5481, 0.9327, 0.8683], ["O", "1a", 0.8255, 0.967, 0.4013], ["O", "1a", 0.9435, 0.4932, 0.8649]], "relaxed_in": "r²SCAN+U (U = 2.5 eV on Fe)", "starting_structure": "a calculated one from the Alexandria database"}, "values": {"filled_shells": {"La 5d": {"electrons_per_atom": 1.2, "centre_eV": -4.27, "lower_mark_eV": -6.5, "upper_mark_eV": -2.4}, "La 4f": {"electrons_per_atom": 0.2, "centre_eV": -3.16, "lower_mark_eV": -5.7, "upper_mark_eV": -1.7}, "Fe 3d": {"electrons_per_atom": 5.9, "centre_eV": -4.91, "lower_mark_eV": -7.6, "upper_mark_eV": -1.1}, "Sn 5s": {"electrons_per_atom": 0.7, "centre_eV": -7.6, "lower_mark_eV": -8.2, "upper_mark_eV": -5.6}, "Sn 5p": {"electrons_per_atom": 0.9, "centre_eV": -5.13, "lower_mark_eV": -6.6, "upper_mark_eV": -3.4}, "O 2p": {"electrons_per_atom": 5.0, "centre_eV": -3.73, "lower_mark_eV": -6.4, "upper_mark_eV": -1.9}}, "shares_within_0.3_eV_of_the_valence_band_top_percent": {"Fe 3d": 84, "O 2p": 12, "La 5d": 1, "La 4f": 1, "the rest": 1}, "shares_within_0.3_eV_of_the_conduction_band_bottom_percent": {"Fe 3d": 81, "Sn 5s": 6, "O 2p": 6, "La 5d": 2, "La 4f": 1, "the rest": 5}, "shares_of_the_highest_filled_state_percent": {"Fe 3d": 84, "O 2p": 14, "La 5d": 1, "La 4f": 1, "the rest": 1}, "shares_of_the_lowest_empty_state_percent": {"Fe 3d": 63, "Sn 5s": 11, "O 2p": 5, "La 5d": 3, "Sn 5p": 1, "the rest": 16}, "other_spins_edge_below_the_valence_band_top_eV": 1.06, "other_spins_edge_above_the_conduction_band_bottom_eV": 0.71, "top_and_bottom_have_opposite_spins": true}, "ground_state": {"method": "r²SCAN+U", "program": "our DFT code", "energy_above_hull_meV_per_atom": 86, "magnetic_order": "ferrimagnetic"}, "notes_on_the_results": {"notes": ["The remaining notes are on the crystal's structure and ground state.", "The lowest calculated mixture of competing phases rests on the fitted energy of Fe, with which that metal's compounds are usually off by 0.1 eV for each of its atoms, and seldom by over 0.3. Alloys and other metal-rich compounds of Fe are left out in r²SCAN+U, and one of them might lower the mixture.", "The electrons with a U may settle in several states, and this is the lowest that a search found in this cell."]}, "run_times": {"this_property": ["Our DFT code, r²SCAN+U single point with density of states (10 atoms, 210 k-points, 2,184-point k-mesh for the density of states, spin-polarised): 2.8 min on 16 vCPUs (AMD EPYC)."]}}